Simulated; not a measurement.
{"formula": "MnFeRu2", "space_group": "Imm2", "property": "magnetic ground state among collinear orders", "method": {"name": "r²SCAN", "program": "dft", "known_error": "On metals of V to Ni other than oxides and halides in our tests, it told rightly whether a magnet has a net moment or is an antiferromagnet in 82 of 96, made strong magnets' net moments 14% too large on average, and gave moments to 13 of 22 that have no magnetic order. Its competing phases and elements may have used any of our builds. Put on one zero, their energies agreed within 0.13 meV per atom in nine of ten, but about one magnetic run in fifty ended in another state."}, "notes": ["The moments are spins alone, and a site's is that within a sphere whose radius is about 0.4 of its atom's shortest bond.", "A label such as Ru1 counts that element's sites, in the structure's order.", "r²SCAN puts the magnetic metals Cr, Fe and Co too low in energy beside many of their compounds, so one that has been made can seem unstable, most of all where that element is among its competing phases.", "Plain r²SCAN's moments in the antiferromagnetic metals that we tested were about right where the measured ones are large, but 1 to 2 μB too high where those are about 2 μB or less. Plain r²SCAN also gives moments, small or large, to many metals that have no magnetic order."], "caution": "Some of these results are doubtful; see the notes after them.", "values": {"magnetic_order": "antiferromagnetic", "kind_of_order_is_decided_in_this_method": true, "net_moment_μB_per_formula_unit": 0.0, "site_moments_μB": {"Mn": [3.41, -3.41], "Fe": [2.86, -2.86], "Ru1": [0.42, -0.42], "Ru2": [0.34, -0.34]}, "list_of_orders": [{"order": "the ground state's order (spins opposed in half of the Fe–Mn pairs at 2.70 Å, none of the Mn–Mn pairs at 3.65 Å, none of the Fe–Fe pairs at 3.65 Å and all at 4.73 Å)", "energy_meV_per_magnetic_atom": -131}, {"order": "Fe opposed to Mn (spins opposed in all of the Fe–Mn pairs at 2.70 Å, none of the Mn–Mn pairs at 3.65 Å, none of the Fe–Fe pairs at 3.65 Å and none at 4.73 Å)", "energy_meV_per_magnetic_atom": -130}, {"order": "spins opposed in half of the Fe–Mn pairs at 2.70 Å, all of the Mn–Mn pairs at 3.65 Å, none of the Fe–Fe pairs at 3.65 Å and all at 4.73 Å", "energy_meV_per_magnetic_atom": -93}, {"order": "parallel spins", "energy_meV_per_magnetic_atom": 0}]}, "structure": {"cell": {"a": 3.54, "b": 3.803, "c": 7.821}, "sites": [["Mn", "2a", 0, 0, 0], ["Fe", "2b", 0, 0.5, 0.2445], ["Ru", "2a", 0, 0, 0.5083], ["Ru", "2b", 0, 0.5, 0.7457]], "relaxed_in": "r²SCAN", "starting_structure": "a calculated one from the Alexandria database"}, "ground_state": {"method": "r²SCAN", "program": "dft", "energy_above_hull_meV_per_atom": 89}, "notes_on_the_results": {"notes": ["By their coarse meshes of k-points, the list's energies can be several meV off.", "The crystal's relaxation began in space group I-4m2 with 4 atoms in the primitive cell, and didn't keep that symmetry.", "Another structure of this formula, one built by analogy in space group Fm-3m, lies 49 meV per atom below the crystal.", "Spins are parallel out to 2.67 Å, and opposed in all of the Fe–Mn pairs at 2.70 Å and in none of the Fe–Fe pairs at 3.54 Å. The spins form alternating (010) layers, 1.9 Å apart. In the usual tetragonal axes of the undistorted crystal, they are (100) layers.", "This is the lowest state found from 11 collinear starts. The list's distances and energies, per Mn or Fe atom, are from rougher runs with fewer k-points, on the structure relaxed from parallel spins. With the two compared states relaxed and with the full k-points, this state lies 178 meV per Mn or Fe atom below parallel spins. The list leaves out further states, from −90 up."]}}